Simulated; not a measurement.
{"formula": "Zn3Al4", "space_group": "P6/mmm", "property": "plasma frequency and Fermi velocity", "method": {"name": "r²SCAN", "program": "The DFT code and BoltzTraP2 26.3.1", "known_error": "In our tests on 28 metals, its plasma frequencies missed the measured ones by 13% in the median and were mostly too high, most of all in the magnets Fe and FeSn, at 1.7 and 2.6 times the measured."}, "notes": ["BoltzTraP2 interpolated the bands from 910 irreducible k-points. The sums over the Fermi surface are at 300 K, without spin–orbit coupling. The plasma frequency is Drude's, unscreened. All electrons are taken to have one mean free path λ, which isn't calculated. Correlations that make electrons heavier are left out."], "values": {"plasma_frequency_eV": 9.42, "rms_fermi_velocity_1e5_m_per_s": 12.9, "resistivity_times_mean_free_path_1e-16_ohm_m2": 7.55, "lowest_plasma_frequency_eV": 8.95, "highest_plasma_frequency_eV": 10.3, "resistivity_times_mean_free_path_along_best_axis_1e-16_ohm_m2": 6.67, "resistivity_times_mean_free_path_along_worst_axis_1e-16_ohm_m2": 8.09}, "structure": {"cell": {"a": 4.933, "c": 5.198}, "sites": [["Zn", "3f", 0.5, 0, 0], ["Al", "2d", "1/3", "2/3", 0.5], ["Al", "2e", 0, 0, 0.258]], "relaxed_in": "r²SCAN", "starting_structure": "a calculated one from the Alexandria database"}, "ground_state": {"method": "r²SCAN", "program": "dft", "energy_above_hull_meV_per_atom": 104, "magnetic_order": "none"}, "notes_on_the_results": {"notes": ["The plasma frequency is 8.95 eV in the ab plane and 10.30 along c, with a root mean square of 9.42. On their own k-mesh, these sums have 0.32 states per eV and atom at the Fermi level.", "The resistivity times λ is 8.09 × 10⁻¹⁶ Ω m² in the ab plane and 6.67 along c, with a harmonic mean of 7.55."]}, "run_times": {"this_property": ["r²SCAN single point with band energies, 2 runs (7 atoms, 8×8×8 k-mesh): 10 s (bands at 70 k-points) and 16 s (bands at 147 k-points) on 4 vCPUs (Intel Xeon).", "r²SCAN single point with band energies, 5 runs (7 atoms, 8×8×8 k-mesh): from 5 s (bands at 320 k-points) to 10 s (bands at 400 k-points) on 16 vCPUs (Intel Xeon), summing to 39 s.", "BoltzTraP2, band interpolation and Boltzmann transport, 4 runs (7 atoms): from 14 s (9 bands, 147 irreducible k-points) to 16 s (9 bands, 910 irreducible k-points) on 4 vCPUs (Intel Xeon), summing to 60 s.", "Together these used 16 vCPU-minutes."]}}